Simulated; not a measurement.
{"series": "Reduction of Ti(IV) with 2 × L, at a net charge of 0, to Ti(III), with a proton for each electron", "what_changes": "the ligand L", "about": "These values are gathered from the members' own records, and the series may have further members that aren't given here. A pair of members is compared in the methods that have both. The methods disagree on it if two put it in opposite orders, each by more than any stated margin, and it's otherwise too close to tell if one is within that margin. Signs are counted likewise. A percentage is null where the mean size is within the margin. Agreement between methods doesn't show that they're right.", "quantities": [{"quantity": "standard potential against the hydrogen electrode, in V, with 12 outer waters", "methods_and_checks": ["Single points in def2-TZVPD and SMD water, with any CCSD(T) in a local approximation (DLPNO) and near its basis limit, on B3LYP-D4's structures and vibrations of the lowest forms that a learned potential proposed, at 25 °C. Any CCSD(T) has ωB97M-V's outer waters. All methods share their arrangements, which scatter by about 6 kJ/mol a solute, so small differences between members may be chance. Against 76 potentials that were measured, or follow from measured constants, ωB97M-V's values with 12 outer waters were 0.20 V off on average (34% of their mean size), with a mean error of +0.12. The other methods' average misses were: PBE0-D3(BJ) 0.19, r²SCAN-D4 0.31, CCSD(T) 0.08 (on 12). Between like-charged cases that differ only in the ion or the ligand, the 104 changes were off by 35% of their measured mean size, and 96% of the 83 of 0.2 V or more had the right sign. Within one oxidation state, the 46 changes were off by 14% of their measured mean size, and 100% of the 35 of 0.2 V or more had the right sign. The check of ωB97M-V, whose marks were 0.3 V, 50% and 85%, was passed."], "members": [{"member": "chloride", "note": "[TiOCl₂(H₂O)₃] + H⁺ + e⁻ ⇌ [TiCl₂(OH)(H₂O)₃]. Its record lists a doubt.", "ωB97M-V": 0.29, "PBE0-D3(BJ)": 0.13, "r²SCAN-D4": -0.34}, {"member": "fluoride", "note": "[TiF₂(OH)₂(H₂O)₂] + H⁺ + e⁻ ⇌ [TiF₂(OH)(H₂O)₃].", "ωB97M-V": 0.04, "PBE0-D3(BJ)": -0.1, "r²SCAN-D4": -0.65}], "agreement": {"margin": 0.05, "all methods": {"on_each_member's_sign": {"agree": 0, "disagree": 1, "too_close_to_tell": 1}, "on_each_pair's_order": {"agree": 1, "disagree": 0}}, "PBE0-D3(BJ) against ωB97M-V": {"on_each_member's_sign": {"agree": 1, "disagree": 0, "too_close_to_tell": 1}, "on_each_pair's_order": {"agree": 1, "disagree": 0}, "mean_difference": -0.15, "mean_absolute_difference_as_percent_of_the_mean_size": 90.9, "mean_absolute_difference_in_changes_between_members_as_percent_of_their_mean_size": 8.0}, "r²SCAN-D4 against ωB97M-V": {"on_each_member's_sign": {"agree": 0, "disagree": 1, "too_close_to_tell": 1}, "on_each_pair's_order": {"agree": 1, "disagree": 0}, "mean_difference": -0.66, "mean_absolute_difference_as_percent_of_the_mean_size": 400.0, "mean_absolute_difference_in_changes_between_members_as_percent_of_their_mean_size": 24.0}}}, {"quantity": "standard potential against the hydrogen electrode, in V, with no outer waters", "methods_and_checks": ["Single points in def2-TZVPD and SMD water, with any CCSD(T) in a local approximation (DLPNO) and near its basis limit, on B3LYP-D4's structures and vibrations of the lowest forms that a learned potential proposed, at 25 °C. Each species' form was chosen by ωB97M-V, allowing for outer waters, and so needn't be its lowest without them, or in another method. Against 76 potentials that were measured, or follow from measured constants, ωB97M-V's values with no outer waters were 0.47 V off on average (83% of their mean size), with a mean error of +0.43. The other methods' average misses were: PBE0-D3(BJ) 0.36, r²SCAN-D4 0.27, LC-ωPBE-D3(BJ) 0.44, CCSD(T) 0.29 (on 12). Between like-charged cases that differ only in the ion or the ligand, the 104 changes were off by 29% of their measured mean size, and 99% of the 83 of 0.2 V or more had the right sign. Within one oxidation state, the 46 changes were off by 18% of their measured mean size, and 100% of the 35 of 0.2 V or more had the right sign. The check of ωB97M-V, whose marks were 0.3 V, 50% and 85%, was missed."], "members": [{"member": "chloride", "note": "[TiOCl₂(H₂O)₃] + H⁺ + e⁻ ⇌ [TiCl₂(OH)(H₂O)₃]. Its record lists a doubt.", "ωB97M-V": 0.28, "PBE0-D3(BJ)": 0.14, "r²SCAN-D4": -0.33, "LC-ωPBE-D3(BJ)": 0.32}, {"member": "fluoride", "note": "[TiF₂(OH)₂(H₂O)₂] + H⁺ + e⁻ ⇌ [TiF₂(OH)(H₂O)₃].", "ωB97M-V": -0.19, "PBE0-D3(BJ)": -0.36, "r²SCAN-D4": -0.89, "LC-ωPBE-D3(BJ)": -0.11}], "agreement": {"margin": 0.05, "all methods": {"on_each_member's_sign": {"agree": 1, "disagree": 1}, "on_each_pair's_order": {"agree": 1, "disagree": 0}}, "PBE0-D3(BJ) against ωB97M-V": {"on_each_member's_sign": {"agree": 2, "disagree": 0}, "on_each_pair's_order": {"agree": 1, "disagree": 0}, "mean_difference": -0.155, "mean_absolute_difference_as_percent_of_the_mean_size": 66.0, "mean_absolute_difference_in_changes_between_members_as_percent_of_their_mean_size": 6.4}, "r²SCAN-D4 against ωB97M-V": {"on_each_member's_sign": {"agree": 1, "disagree": 1}, "on_each_pair's_order": {"agree": 1, "disagree": 0}, "mean_difference": -0.655, "mean_absolute_difference_as_percent_of_the_mean_size": 278.7, "mean_absolute_difference_in_changes_between_members_as_percent_of_their_mean_size": 19.1}, "LC-ωPBE-D3(BJ) against ωB97M-V": {"on_each_member's_sign": {"agree": 2, "disagree": 0}, "on_each_pair's_order": {"agree": 1, "disagree": 0}, "mean_difference": 0.06, "mean_absolute_difference_as_percent_of_the_mean_size": 25.5, "mean_absolute_difference_in_changes_between_members_as_percent_of_their_mean_size": 8.5}}}]}